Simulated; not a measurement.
{"formula": "Ac2IrTe", "space_group": "R-3m", "property": "relaxed structure and formation energy", "method": {"name": "r²SCAN+rVV10", "program": "our DFT code", "known_error": "On compounds with a large volume per atom in our tests, it missed measured formation enthalpies by 0.06 eV per atom and volumes by 1.7% on average."}, "notes": ["A learned potential took the relaxation's first steps, and DFT finished it. No distortion of lower symmetry was looked for, except any that an order of spins or orbitals brings, so the crystal may be unstable against one.", "The values with spin–orbit coupling rest on a further run, with no atom moved. All the others leave it out. In our tests on six compounds, our DFT code and VASP differed by 0.01 eV per atom on average in the coupling's effect on the formation energy.", "The hull is built from a list of measured and predicted phases of these elements, in the same method. Most of those were relaxed by a learned potential and then loosely by DFT, which in a few left the potential's cell as it was.", "In our tests the cohesive energies of 22 transition metals missed by 0.4 eV per atom on average, and a compound carries its elements' errors in proportion.", "The states at the Fermi level are averaged over about 0.1 eV.", "The formation energy is relative to fcc Ac, fcc Ir and trigonal Te.", "Our list of phases has no other structure of this formula, so none was compared.", "Actinium has no stable isotope, so this crystal is radioactive."], "structure": {"cell": {"a": 4.41, "c": 23.555}, "sites": [["Ac", "6c", 0, 0, 0.2639], ["Ir", "3a", 0, 0, 0], ["Te", "3b", 0, 0, 0.5]], "relaxed_in": "r²SCAN+rVV10", "before_relaxation": {"source": "a calculated one from the Alexandria database", "space_group": "R-3m", "cell": {"a": 4.439, "c": 23.708}, "sites": [["Ac", "6c", 0, 0, 0.2639], ["Ir", "3a", 0, 0, 0], ["Te", "3b", 0, 0, 0.5]]}}, "values": {"formation_energy_eV_per_atom": -1.255, "energy_above_hull_meV_per_atom": 0, "cohesive_energy_eV_per_atom": 5.7, "band_gap_eV": 0.0, "states_at_fermi_level_per_eV_per_atom": 0.58, "unenhanced_sommerfeld_coefficient_mJ_per_K2_per_mol_of_atoms": 1.38, "density_g_per_cm3": 9.72, "volume_Å3_per_atom": 33.06, "magnetic_order": "none", "formation_energy_with_spin_orbit_eV_per_atom": -1.225, "band_gap_with_spin_orbit_eV": 0.0, "states_at_fermi_level_with_spin_orbit_per_eV_per_atom": 0.63, "dimensions_of_bonding": 3, "is_polar": false, "nearest_neighbours_Å": {"Ac–Ir": 3.03, "Ac–Te": 3.43}, "neighbours": {"Ac": "3 Ir at 3.03 Å and 3 Te at 3.43 Å", "Ir": "6 Ac at 3.03 Å [octahedron, angles 86 to 94°]", "Te": "6 Ac at 3.43 Å [TeAc₆ octahedron, angles 80 to 100°]"}, "lowest_mixture_of_other_formulas": [{"formula": "Ac3IrTe2", "space_group": "Fddd", "share_of_atoms": 0.75, "formation_energy_eV_per_atom": -1.454, "structure_is_from": "Alexandria"}, {"formula": "Ac5Ir4", "space_group": "Pnma", "share_of_atoms": 0.188, "formation_energy_eV_per_atom": -0.634, "structure_is_by_analogy": true}, {"formula": "AcIr2", "space_group": "Fd-3m", "share_of_atoms": 0.062, "formation_energy_eV_per_atom": -0.614, "structure_is_by_analogy": true}], "energy_above_that_mixture_meV_per_atom": -7}, "notes_on_the_results": {"notes": ["Through its 3 Te, Ac shares edges with 3 Ac, and corners with 9 Ac (Ac–Te–Ac 80 to 180°). That count leaves out Ir.", "No lower state came from starting with parallel spins. The first, coarse run had moments, which died in the relaxation."]}, "run_times": {"relaxation_and_ground_state": ["The learned potential PET-MAD, first guess at the structure, which DFT may not use (4 atoms): 14 s on 4 vCPUs (AMD EPYC).", "Our DFT code, r²SCAN+rVV10 single point, 4 runs (4 atoms): from 4 s (256 k-points, light settings) to 16 s (256 k-points, spin-polarised, light settings) on 4 vCPUs (AMD EPYC), summing to 42 s.", "Our DFT code, r²SCAN+rVV10 relaxation, 2 runs (4 atoms): 24 s (1,728 k-points, 5 steps) and 55 s (338 k-points, spin-polarised, 8 steps) on 16 vCPUs (AMD EPYC).", "Our DFT code, r²SCAN+rVV10 single point with band energies (4 atoms, 392 k-points, bands at 180 k-points): 13 s on 4 vCPUs (AMD EPYC).", "Our DFT code, r²SCAN+rVV10 single point with density of states (4 atoms, 1,323 k-points): 7 s on 16 vCPUs (AMD EPYC).", "Our DFT code, r²SCAN+rVV10+SOC single point with density of states (4 atoms, 1,323 k-points): 41 s on 16 vCPUs (AMD EPYC).", "Together these used 38 vCPU-minutes."]}}